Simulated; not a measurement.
{"formula": "BePo", "space_group": "P6_3mc", "property": "relaxed structure and formation energy", "method": {"name": "r²SCAN+rVV10", "program": "our DFT code", "known_error": "On compounds with a large volume per atom in our tests, it missed measured formation enthalpies by 0.06 eV per atom and volumes by 1.7% on average."}, "notes": ["A learned potential took the relaxation's first steps, and DFT finished it. No distortion of lower symmetry was looked for, except any that an order of spins or orbitals brings, so the crystal may be unstable against one.", "The values with spin–orbit coupling rest on a further run, with no atom moved. All the others leave it out. In our tests on six compounds, our DFT code and VASP differed by 0.01 eV per atom on average in the coupling's effect on the formation energy.", "The hull is built from a list of measured and predicted phases of these elements, in the same method. Most of those were relaxed by a learned potential and then loosely by DFT, which in a few left the potential's cell as it was.", "Without spin–orbit coupling, which lowers free atoms of Tl, Pb, Bi and Po, the cohesive energy is too high.", "The density takes Po's mass number as 209.", "Nearly all the compounds of Po from which the hull is built are copies of like elements' compounds, so a missing competing phase is likelier than usual.", "Polonium has no stable isotope, so this crystal is radioactive.", "Without spin–orbit coupling, the gap in r²SCAN+rVV10 of a compound of Pb, Bi or Po can be far wider than the real one, as it is in PbTe and Bi₂Te₃.", "With spin–orbit coupling a gap in r²SCAN+rVV10 is usually too narrow, so it needn't be nearer the real one than the gap without."], "values": {"formation_energy_eV_per_atom": -0.11, "energy_above_hull_meV_per_atom": 6, "cohesive_energy_eV_per_atom": 3.28, "band_gap_eV": 2.06, "gap_is_direct": false, "least_direct_gap_eV": 2.17, "density_g_per_cm3": 7.25, "volume_Å3_per_atom": 24.97, "magnetic_order": "none", "formation_energy_with_spin_orbit_eV_per_atom": 0.016, "band_gap_with_spin_orbit_eV": 1.25, "least_direct_gap_with_spin_orbit_eV": 1.37, "dimensions_of_bonding": 3, "is_polar": true, "nearest_neighbours_Å": {"Be–Po": 2.53}, "neighbours": {"Be": "4 Po (3 at 2.53 and 1 at 2.54 Å) [tetrahedron]", "Po": "4 Be (3 at 2.53 and 1 at 2.54 Å) [tetrahedron]"}, "lowest_mixture_of_other_formulas": [{"formula": "Po", "space_group": "P3_221", "share_of_atoms": 0.5, "formation_energy_eV_per_atom": -0.024, "lies_below_the_elements_reference": true, "structure_is_by_analogy": true}, {"formula": "Be", "share_of_atoms": 0.5}], "energy_above_that_mixture_meV_per_atom": -98}, "measured": ["Measured on BePo (sphalerite, F-43m): density 7.3 g/cm³."], "structure": {"cell": {"a": 4.119, "c": 6.797}, "sites": [["Be", "2b", "1/3", "2/3", 0], ["Po", "2b", "1/3", "2/3", 0.3735]], "relaxed_in": "r²SCAN+rVV10", "before_relaxation": {"source": "a guess, made by putting other elements into another crystal's structure, with its cell estimated from like compounds, by learned potentials and a fit to DFT's volumes", "space_group": "P6_3mc", "cell": {"a": 4.136, "c": 6.806}, "sites": [["Be", "2b", "1/3", "2/3", 0], ["Po", "2b", "1/3", "2/3", 0.3744]]}}, "notes_on_the_results": {"notes": ["The formation energy is relative to hcp Be and simple cubic Po.", "The crystal lies 6 meV per atom above another structure of this formula, one built by analogy with a form of BeTe, in space group F-43m. That structure has a formation energy of −0.116 eV per atom and 25.1 Å³ per atom, and is listed with 2 atoms in its primitive cell. On its own mesh of k-points, that structure's gap is 1.9 eV in r²SCAN+rVV10.", "The relaxed crystal is itself among the listed phases, one built by analogy with a form of BeTe.", "No moments survive from a start with parallel spins.", "The band gap is indirect, from Γ to a point near k = (0.49, 0, 0.39). The least direct gap lies at Γ. Here k is in the reciprocal axes of the conventional cell."]}, "run_times": {"relaxation_and_ground_state": ["The learned potential PET-MAD, first guess at the structure, which DFT may not use (4 atoms): 11 s on 4 vCPUs (AMD EPYC).", "Our DFT code, r²SCAN+rVV10 single point, 3 runs (4 atoms): from 9 s (486 k-points) to 24 s (144 k-points, spin-polarised) on 4 vCPUs (Intel Xeon), summing to 43 s.", "Our DFT code, r²SCAN+rVV10 relaxation (4 atoms, 144 k-points, 6 steps): 72 s on 4 vCPUs (Intel Xeon).", "Our DFT code, r²SCAN+rVV10 single point with band energies, 4 runs (4 atoms, 144 k-points): from 9 s (bands at 15 k-points) to 16 s (bands at 65 k-points) on 4 vCPUs (Intel Xeon), summing to 46 s.", "Our DFT code, r²SCAN+rVV10+SOC single point with band energies (4 atoms, 75 k-points, bands at 9 k-points): 21 s on 4 vCPUs (Intel Xeon).", "Our DFT code, r²SCAN+rVV10+SOC single point with band energies (4 atoms, 75 k-points, with a search for the band edges over many further k-points): 36 s on 16 vCPUs (Intel Xeon).", "Together these used 22 vCPU-minutes."]}}